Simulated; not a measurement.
{"formula": "Ca4GeN4", "space_group": "P-1", "property": "elastic stiffness", "method": {"name": "r²SCAN, from the stresses under strains of about 1% with the atoms relaxed, at 0 K", "program": "dft", "known_error": "In our tests of r²SCAN on semiconductors and insulators without moments, the bulk modulus was typically 6% from the measured one (167 crystals), and the shear modulus 4%, mostly too high (57)."}, "notes": ["The constants are the independent ones, in Voigt's notation, with x along a and y in the plane of a and b.", "The first three moduli are a polycrystal's, as Hill's means of Reuss's and Voigt's bounds, and they give the sound speeds and the Debye temperature. The hydrostatic bulk modulus is a single crystal's, in the limit of zero pressure. The minimum conductivity is Cahill's estimate of what vibrations alone would carry in the same solid fully disordered, at high temperature, and isn't the crystal's.", "An elastically stable crystal can still have unstable vibrations.", "The remaining notes are on the crystal's structure and ground state.", "The gap in r²SCAN is typically 20 to 30% too narrow, by our tests."], "caution": "Some of these results are doubtful; see the notes after them.", "structure": {"cell": {"a": 5.884, "b": 6.026, "c": 8.759, "alpha": 71.83, "beta": 80.01, "gamma": 68.28}, "sites": [["Ca", "2i", 0.2183, 0.4362, 0.3299], ["Ca", "2i", 0.2328, 0.9558, 0.1095], ["Ca", "2i", 0.2676, 0.7813, 0.5197], ["Ca", "2i", 0.2719, 0.5088, 0.9317], ["Ge", "2i", 0.279, 0.1535, 0.7478], ["N", "2i", 0.0233, 0.2923, 0.8944], ["N", "2i", 0.1008, 0.1718, 0.5815], ["N", "2i", 0.4721, 0.3666, 0.6937], ["N", "2i", 0.4867, 0.8296, 0.855]], "relaxed_in": "r²SCAN", "starting_structure": "a calculated one from the Open Quantum Materials Database"}, "values": {"bulk_modulus_GPa": 96.6, "shear_modulus_GPa": 44.7, "young_modulus_GPa": 116, "poisson_ratio": 0.3, "elastically_stable": true, "elastic_constants_GPa": {"C11": 169, "C12": 65.7, "C13": 55.8, "C22": 186, "C23": 73.0, "C33": 139, "C44": 46.4, "C55": 48.4, "C66": 63.5, "C14": -5.6, "C15": 12.9, "C16": -7.6, "C24": 14.1, "C25": 16.1, "C26": 0.9, "C34": -14.1, "C35": -12.6, "C36": -1.9, "C45": -16.8, "C46": 4.2, "C56": 3.8}, "density_g_per_cm3": 3.51, "hydrostatic_bulk_modulus_GPa": 95.3, "bulk_modulus_bounds_GPa": [95.3, 98.0], "shear_modulus_bounds_GPa": [37.8, 51.6], "universal_anisotropy_index": 1.9, "bulk_over_shear_modulus": 2.16, "young_moduli_along_x_y_z_GPa": [133, 109, 77.9], "linear_compressibilities_along_x_y_z_per_TPa": [3.58, 2.17, 4.75], "longitudinal_sound_speed_km_per_s": 6.67, "transverse_sound_speed_km_per_s": 3.57, "mean_sound_speed_km_per_s": 3.99, "debye_temperature_K": 479, "minimum_lattice_thermal_conductivity_W_per_m_K": 1.3}, "ground_state": {"method": "r²SCAN", "program": "dft", "energy_above_hull_meV_per_atom": 16, "magnetic_order": "none"}, "notes_on_the_results": {"notes": ["The crystal is so anisotropic that its polycrystal's shear modulus, and what follows from that, is only a rough guide.", "The remaining notes are on the crystal's structure and ground state.", "The crystal lies 16 meV per atom above another structure of this formula, one from the Materials Project in space group P2_1/c."]}, "run_times": {"this_property": ["r²SCAN relaxation in a fixed cell for the elastic constants, 13 runs (18 atoms, 75 k-points): from 14 s to 41 s (both of those: 4 steps) on 16 vCPUs, summing to 6.0 min."]}}